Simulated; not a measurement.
{"formula": "Ni3Sn4", "space_group": "C2/m", "property": "the elastic constants, and the bulk, shear and Young's moduli", "method": {"name": "small strains, starting from the crystal as relaxed in LAK", "program": "VASP 6.6.1", "run_in": "LAK", "as_run": ["VASP strained the relaxed crystal, in LAK."], "in_general": "The cell is strained slightly along each independent direction, its atoms are relaxed, and the elastic constants are read from the stresses, in the ground state's own method and magnetic order. The moduli are Hill's means for a dense polycrystal at 0 K. They say how a perfect crystal gives at first, and nothing of when it yields or breaks. Our DFT code, VASP or ABINIT gives the forces and stresses, and our own scripts fit the constants to them. Outside our DFT code they also relax the atoms, and they correct VASP's stress for its cutoff."}, "notes": ["VASP strained the relaxed crystal, in LAK."], "values": {"bulk_modulus_in_GPa": 94, "shear_modulus_in_GPa": 49, "Young's_modulus_in_GPa": 125}, "structure": {"cell": {"a": 12.413, "b": 4.153, "c": 5.292, "beta": 105.14}, "sites": [["Ni", "2a", 0, 0, 0], ["Ni", "4i", 0.2149, 0, 0.3396], ["Sn", "4i", 0.1734, 0, 0.8152], ["Sn", "4i", 0.4276, 0, 0.6859]], "relaxed_in": "LAK", "starting_structure": "a measured one from the Crystallography Open Database"}, "notes_on_the_results": {"notes": ["Elastic constants in GPa (atoms relaxed under strains of about 2%, x along a and y in the plane of a and b): C₁₁ = 173, C₁₂ = 55.4, C₁₃ = 55.8, C₂₂ = 148, C₂₃ = 71.2, C₃₃ = 162, C₄₄ = 59.7, C₅₅ = 50.6, C₆₆ = 42.3, C₁₅ = −21.8, C₂₅ = 6.3, C₃₅ = −8.0, C₄₆ = 7.6.", "A polycrystal, by Hill's mean: bulk modulus 93.6 GPa, shear modulus 49.0 GPa, Young's modulus 125 GPa, Poisson's ratio 0.28."]}, "run_times": {"this_calculation": ["The learned potential PET-OMat, finite-difference Hessian to precondition DFT's relaxation, 8 runs (7 atoms): 6 to 9 s each on 4 vCPUs (AMD EPYC), summing to 67 s.", "VASP, LAK relaxation in a fixed cell for the elastic constants, 8 runs (7 atoms, 3,328 k-points): from 67 min (5 steps) to 6.0 h (9 steps) on 32 vCPUs, summing to 26 h.", "Together these used 831 vCPU-hours."]}}